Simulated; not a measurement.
{"series": "the Ga vacancy in a stack of In₀.₅Ga₀.₅P on GaAs(001), by its depth at interface 1, the (001) interface of GaAs under In₀.₅Ga₀.₅P", "what_changes": "its depth, and with it the local bonds and strain, and the potential of any built-in field, which in a glass is an accident of this small cell", "about": "These values are gathered from the members' own records, and the series may have further members that aren't given here. A pair of members is compared in the methods that have both. The methods disagree on it if two put it in opposite orders, each by more than any stated margin, and it's otherwise too close to tell if one is within that margin. Signs are counted likewise. A percentage is null where the mean size is within the margin. Agreement between methods doesn't show that they're right.", "quantities": [{"quantity": "the level +1/0, in eV over the valence edge of GaAs"}, {"quantity": "the level +1/−1, in eV over the valence edge of GaAs"}, {"quantity": "the level +1/−2, in eV over the valence edge of GaAs"}, {"quantity": "the level 0/−1, in eV over the valence edge of GaAs"}, {"quantity": "the level −1/−2, in eV over the valence edge of GaAs"}, {"quantity": "the level −2/−3, in eV over the valence edge of GaAs"}, {"quantity": "the formation energy of charge +1, in eV, with atoms exchanged with their elements and the Fermi level at the valence edge of GaAs"}, {"quantity": "the formation energy of charge 0, in eV, with atoms exchanged with their elements", "methods_and_checks": ["Plane-wave PAW DFT, with waves that fade out about a cutoff of 510 eV and end at 561, the one k-point (¼, ¼, ¼) and 0.01 eV of Gaussian smearing. The meta-GGA r²SCAN and the screened hybrid HSE06 each relaxed all the atoms, at a fixed lattice. Each cell is a periodic stack of 200 to 350 atoms or so, and a charge's images are corrected for in a model of layered dielectrics. Each charge has the lowest form that a search found near that site with the charge kept at the defect. Where a level lies outside the stack's gap, one of its charges is only metastable, and may lie several eV over a form that gives its carrier to the bands. A layer's band edges are calculated apart, in the same functional on a k-mesh, and lined up by the potential at its inner atoms. They are the bulk material's, and lack a thin layer's confinement, though a monolayer's are those of the lone sheet. A crystal's have r²SCAN's shift from spin–orbit coupling, which nothing else has, and a glass's lie in the tails of its bands. Against 10 measured levels of dangling bonds at Si and SiC under SiO₂, HSE06 was 0.58 eV off on average (28% of the gap). That failed our check, as it did no better between like cases than predicting no change. On Si its +1/0 levels were on average 0.31 eV too low (28%), and its 0/−1 levels 0.13 eV too high (12%). On SiC those of a C adatom over a second-layer C, which may not be the measured centre, were 2.01 eV too high (62%). Against 46 measured levels of main-group defects in bulk crystals, placed in the middle of such stacks' channels, HSE06 gave a value for 43, and was 0.13 eV off on average (7% of the gap). That missed our marks, but beat predicting no change between like cases. Against 24 measured levels of transition metals placed likewise, HSE06 was 0.18 eV off on average (13% of the gap). That passed our check. Against 7 measured valence offsets of heterojunctions, HSE06 was 0.12 eV off on average (23% of their size). That missed our marks, but beat predicting no change between like cases. HSE06's isotropic hyperfine couplings were a median of 22% from 9 measured ones. That missed our marks, but beat predicting no change between like cases."], "members": [{"member": "9.2 Å into the GaAs from interface 1, the (001) interface of GaAs under In₀.₅Ga₀.₅P (at Ga54, which was bonded to four As)", "note": "In HSE06's charge +1 and 0 a neighbouring As has moved into the vacant site and left its own, which makes another defect. So a level between such a charge and another joins two different defects. In charge 0 the atoms ended in different forms in HSE06 and r²SCAN, so part of their difference is one of structure. A cell of twice the area moves HSE06's energy of charge +1 by +0.18 eV, 0 by +0.20 eV and −1 by +0.15 eV, so the values aren't converged to better than that.", "HSE06": 4.23, "HISS": 4.92, "r²SCAN": 3.9}, {"member": "6.3 Å into the GaAs from interface 1, the (001) interface of GaAs under In₀.₅Ga₀.₅P (at Ga69, which was bonded to four As)", "note": "In HSE06's charge +1 and 0 a neighbouring As has moved into the vacant site and left its own, which makes another defect. So a level between such a charge and another joins two different defects. In charge 0 the atoms ended in different forms in HSE06 and r²SCAN, so part of their difference is one of structure. A cell of twice the area moves HSE06's energy of charge +1 by +0.18 eV, so the values aren't converged to better than that.", "HSE06": 4.24, "HISS": 4.96, "r²SCAN": 3.91}, {"member": "3.5 Å into the GaAs from interface 1, the (001) interface of GaAs under In₀.₅Ga₀.₅P (at Ga85, which was bonded to four As)", "note": "In HSE06's charge +1 and 0 a neighbouring As has moved into the vacant site and left its own, which makes another defect. So a level between such a charge and another joins two different defects. In charge 0 the atoms ended in different forms in HSE06 and r²SCAN, so part of their difference is one of structure. A cell of twice the area moves HSE06's energy of charge +1 by +0.18 eV and 0 by +0.19 eV, so the values aren't converged to better than that.", "HSE06": 4.29, "HISS": 4.98, "r²SCAN": 3.97}, {"member": "0.6 Å into the GaAs from interface 1, the (001) interface of GaAs under In₀.₅Ga₀.₅P (at Ga101, which was bonded to two As and two P)", "note": "In HSE06's charge +3, +2, +1 and 0 a neighbouring P has moved into the vacant site and left its own, which makes another defect. So a level between such a charge and another joins two different defects. In charge +2 the atoms ended in different forms in HSE06 and r²SCAN, so part of their difference is one of structure. A cell of twice the area moves HSE06's energy of charge +1 by +0.15 eV, so the values aren't converged to better than that.", "HSE06": 4.02, "HISS": 4.63, "r²SCAN": 3.93}, {"member": "2.1 Å into the In₀.₅Ga₀.₅P from interface 1, the (001) interface of GaAs under In₀.₅Ga₀.₅P (at Ga119, which was bonded to four P)", "note": "In HSE06's charge +1, 0 and −1 a neighbouring P has moved into the vacant site and left its own, which makes another defect. So a level between such a charge and another joins two different defects. A cell of twice the area moves HSE06's energy of charge +1 by +0.17 eV and −1 by +0.18 eV, so the values aren't converged to better than that.", "HSE06": 3.83, "HISS": 4.4, "r²SCAN": 3.75}, {"member": "4.9 Å into the In₀.₅Ga₀.₅P from interface 1, the (001) interface of GaAs under In₀.₅Ga₀.₅P (at Ga135, which was bonded to four P)", "note": "In HSE06's charge +1, 0 and −1 a neighbouring P has moved into the vacant site and left its own, which makes another defect. So a level between such a charge and another joins two different defects. In charge −1 the atoms ended in different forms in HSE06 and r²SCAN, so part of their difference is one of structure. A cell of twice the area moves HSE06's energy of charge +1 by +0.16 eV, so the values aren't converged to better than that.", "HSE06": 3.8, "HISS": 4.37, "r²SCAN": 3.72}, {"member": "7.8 Å into the In₀.₅Ga₀.₅P from interface 1, the (001) interface of GaAs under In₀.₅Ga₀.₅P (at Ga151, which was bonded to four P)", "note": "In HSE06's charge +1, 0 and −1 a neighbouring P has moved into the vacant site and left its own, which makes another defect. So a level between such a charge and another joins two different defects. A cell of twice the area moves HSE06's energy of charge −1 by +0.17 eV, so the values aren't converged to better than that.", "HSE06": 3.86, "HISS": 4.43, "r²SCAN": 3.78}], "agreement": {"margin": 0.05, "all methods": {"on_each_member's_sign": {"agree": 7, "disagree": 0}, "on_each_pair's_order": {"agree": 14, "disagree": 0, "too_close_to_tell": 7}}, "HISS against HSE06": {"on_each_member's_sign": {"agree": 7, "disagree": 0}, "on_each_pair's_order": {"agree": 17, "disagree": 0, "too_close_to_tell": 4}, "mean_difference": 0.631, "mean_absolute_difference_as_percent_of_the_mean_size": 15.6, "mean_absolute_difference_in_changes_between_members_as_percent_of_their_mean_size": 30.5}, "r²SCAN against HSE06": {"on_each_member's_sign": {"agree": 7, "disagree": 0}, "on_each_pair's_order": {"agree": 14, "disagree": 0, "too_close_to_tell": 7}, "mean_difference": -0.187, "mean_absolute_difference_as_percent_of_the_mean_size": 4.6, "mean_absolute_difference_in_changes_between_members_as_percent_of_their_mean_size": 56.0}}}, {"quantity": "the formation energy of charge −1, in eV, with atoms exchanged with their elements and the Fermi level at the valence edge of GaAs"}, {"quantity": "the formation energy of charge −2, in eV, with atoms exchanged with their elements and the Fermi level at the valence edge of GaAs"}, {"quantity": "the formation energy of charge −3, in eV, with atoms exchanged with their elements and the Fermi level at the valence edge of GaAs"}, {"quantity": "the level +1/−3, in eV over the valence edge of GaAs"}]}